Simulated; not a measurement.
{"formula": "CdFeSnO4", "space_group": "Imma", "property": "band gap", "method": {"name": "HSE06, without phonons or spin–orbit coupling", "program": "dft", "known_error": "In our tests on 44 magnetic insulators of 3d metals, HSE06 missed the measured gap, mostly an edge of absorption, by 0.7 eV on average, and was usually too wide."}, "notes": ["Whether the gap is direct is judged in the zone of the magnetic cell, which is twice as large as the crystal's primitive cell and folds its bands.", "HSE06 can hold up moments and open a false gap in a compound that is really a metal, as many with one d electron or a mixed valence are.", "HSE06 with spin–orbit coupling isn't set up here for magnets.", "Spin–orbit coupling, which is left out, may change this gap.", "The remaining notes are on the crystal's structure and ground state.", "r²SCAN+U can choose the wrong magnetic order, or give one to a crystal that really has none."], "caution": "Some of these results are doubtful; see the notes after them.", "values": {"band_gap_eV": 0.29, "gap_type": "direct", "least_direct_gap_eV": 0.29, "band_gap_with_spin_orbit_eV": null, "sizes_of_the_largest_moments_within_atomic_spheres_μB": {"Fe": 3.48}}, "structure": {"cell": {"a": 6.302, "b": 6.362, "c": 9.108}, "sites": [["Cd", "4e", 0, 0.25, 0.6403], ["Fe", "4c", 0.25, 0.25, 0.25], ["Sn", "4a", 0, 0, 0], ["O", "8h", 0, 0.0302, 0.2235], ["O", "8i", 0.2186, 0.25, 0.0034]], "relaxed_in": "r²SCAN+U (U = 2.5 eV on Fe)", "starting_structure": "a calculated one from the Alexandria database"}, "ground_state": {"method": "r²SCAN+U", "program": "dft", "energy_above_hull_meV_per_atom": 1, "band_gap_eV": 0.0, "band_gap_with_spin_orbit_eV": 0.0, "magnetic_order": "antiferromagnetic", "kind_of_order_is_decided_in_this_method": false}, "notes_on_the_results": {"notes": ["HSE06's state is the lower of two that were found with the d or f orbitals filled differently, by 3 meV per atom.", "The remaining notes are on the crystal's structure and ground state.", "The magnetic order is undecided, since the lowest states are too close to rank with confidence.", "The crystal comes out as a metal with its U, which suits insulators: a U favours moments, and an order of charges or orbitals that would open a gap can be missed."]}, "run_times": {"this_property": ["HSE06 single point with band energies, 4 runs (28 atoms, 54 k-points, spin-polarised): from 50 s (bands at 8 k-points) to 1.8 min (bands at 10 k-points) on 32 vCPUs, summing to 5.5 min.", "PBEsol+U single point, 2 runs (28 atoms, 8 k-points, spin-polarised): 9 to 17 s each on 4 vCPUs.", "PBEsol+U search for the lowest filling of the orbitals (28 atoms, 8 k-points, spin-polarised, light settings): 6.7 min on 4 vCPUs (Intel Xeon).", "Together these used 3.4 vCPU-hours."]}}